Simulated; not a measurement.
{"defect": "a vacancy of O", "place": "10.0 Å from the electrode's outer plane at interface 1, in the monoclinic HfO₂", "stack": "monoclinic HfO₂(010) between TiN(001) electrodes with 7.5 more O per nm²", "series": ["A vacancy of O (3-fold in the interior), in a stack of monoclinic HfO₂(010) between TiN(001) electrodes with 7.5 more O per nm², by its depth"], "model": "The clean cell has 304 atoms and an area of 107 Å², with sides of 10.6 and 10.7 Å. It repeats the electrode and the oxide with no vacuum, so it's a shorted capacitor with two interfaces, whose outer planes of metal are 21.9 Å apart. The electrode is 5 atomic planes of rock-salt TiN(001). It's strained by +2.5% and −3.0% in the plane, to fit the oxide, which has r²SCAN's lattice. The oxide has 8 O atoms beyond its formula for each interface. From interface 1 to 2, its planes of 8 cations have 16, 16, 16, 16, 16, 16, 16 and 16 O atoms before, between and after them. The learned potential PET-MAD annealed its faces from 2200 K, with springs that kept the electrode whole and the layers from mixing. r²SCAN took the lowest of 3 such stacks, tried 14 local disturbances on it (none of the last round lowered it by over 0.06 eV), and relaxed its atoms and period. It is one model, and a real interface has many structures.", "method": "Plane-wave PAW DFT, with waves that fade out about a cutoff of 510 eV and end at 561, a shifted 2×2×1 k-mesh and 0.2 eV of Gaussian smearing, extrapolated to none. The meta-GGA r²SCAN and the screened hybrid HSE06 each relaxed all the atoms, and the meta-GGA LAK is a single point on r²SCAN's structures. Each functional's last run had a search for lower electronic states, and a free spin unless a note says otherwise. A hybrid gives the oxide the widest gap of these, and is the least suited to the metal. The learned potential PET-MAD relaxed 9 starts at this site. r²SCAN relaxed 2 of the resulting forms and the unrelaxed site, and then the lowest with its ions moved as for a higher and a lower charge. HSE06 began from r²SCAN's lowest, from any near rival of another charge, from the unrelaxed site, and with those moves if a level lay near the Fermi level. Before r²SCAN's lowest form was chosen, another learned potential relaxed 64 distortions of the best so far, which gave no new form to try. The lattice is the clean stack's. Every formation energy includes r²SCAN's step to a 4×4×1 mesh, which is −0.04 eV. The oxide's band edges are its bulk's in the same functional, lined up by the potential at its inner atoms. The cell is neutral, so any charge on the defect comes from the electrodes, whose Fermi level sets it. Every value is for this cell's 9.4 × 10¹³ defects per cm², with no correction to a lone defect. Inside the oxide that density favours smaller charges, lowers a positive defect's levels and raises a negative one's. No value has vibrations or temperature.", "known_errors": "Against 10 measured barriers for electrons, in stacks with stoichiometric interfaces, HSE06 was 1.34 eV off on average (42% of their size), mostly too low. That failed our check, as it did no better between like cases than predicting no change. Against 8 measured barriers for electrons, in stacks with oxidised interfaces, HSE06 was 0.80 eV off on average (25% of their size), mostly too low. That failed our check, as it did no better between like cases than predicting no change. A defect's shift of the barrier had the measured sign in 9 of 9 cases in HSE06, as a median over sites, though 7 of those medians were under 0.1 eV. No formation energy or size of a shift was checked. Where this model's barriers differ from a real gate's, a defect inside the oxide can take another charge there, and its energy differs by about its charge times that. In r²SCAN, doubling the cell's area (at one k-point) lowered the formation energies of charged defects inside the oxide by 0.07 to 0.21 eV in HfO₂ (four cases, averaging 3.5% of their mean size) and by 0.4 to 0.5 eV in SiO₂ (three, 23%). It moved two in amorphous Al₂O₃ by −0.1 and +0.7 eV, the second of which had rebuilt the small cell's glass, and two at an interface by up to 0.06 eV. A harder search, from other random starts, agreed within 0.02 eV in 22 of 23 sampled cases, and lowered one O vacancy in a glass by 1.4 eV (23%). Both used only PET-MAD. Further starts from another learned potential lowered 5 of 50 cases by over 0.1 eV, by a median of 0.4 eV (19%) and up to 4.8, and the method says whether this case had those. No search annealed, so a lower form can still be missed, above all in a glass.", "notes": ["In HSE06 charge +2 is only 0.16 eV higher, and may well be the lower for a lone defect.", "In LAK charge +2 is only 0.23 eV higher, and may well be the lower for a lone defect.", "In r²SCAN charge +2 is only 0.05 eV higher, and may well be the lower for a lone defect."], "conventions": "A formation energy exchanges atoms with O₂ molecules. Edges and peaks count from the Fermi level, and the near atoms' places from the defect, with z rising through the oxide from interface 1 to 2. The barrier runs from the Fermi level to the oxide's conduction edge, and HSE06's is for its own relaxed stack. The bands' shift fades towards a far electrode because the two are shorted. A peak is one in the density of Kohn–Sham states on the oxide's atoms near the defect, between −5 and +2.8 eV, and isn't a charge transition level. An orbital of both spins that lay wholly on those atoms would count as two states. The defect's charge state counts from the clean site, and is inferred from the count of electrons, the spin and the electrode's gain of Bader electrons, where those agree. Other charge states are given if they were found within 0.7 eV in r²SCAN, or 0.35 in HSE06. The electrode's gain is a tenth to four fifths of the charge, since the oxide's polarisation offsets part of it, and its outer layer can take part. The energy of moving this site's O atom elsewhere is the vacancy's formation energy plus that of the O in its new place, in a separate cell with r²SCAN's structure, so the two don't interact. A negative scavenging energy means that the electrode's interior would take it. An O that is added at the interface often takes another's site and pushes that one along it or into the oxide, so its energy depends on this model's structure.", "the_site_in_the_clean_stack_in_r²SCAN": [{"atom": "O197", "bonds_angstrom": ["Hf 2.02", "Hf 2.06", "Hf 2.14"], "bader_charge": -1.34}], "formation_energy_eV": {"HSE06": 6.09, "LAK": 6.25, "r²SCAN": 6.22}, "inferred_charge_state": {"HSE06": "+1", "LAK": "+1", "r²SCAN": "+1"}, "other_charge_states_found_eV_higher": {"HSE06": {"+2": 0.16}, "LAK": {"+2": 0.23}, "r²SCAN": {"+2": 0.05}}, "scavenging_energies_eV": {"on an inner site of the electrode's N, which is pushed towards the interface or into it": {"HSE06": 5.51, "LAK": 5.68, "r²SCAN": 5.52}, "in a vacancy of N that the electrode already has": {"HSE06": 1.34, "LAK": 1.07, "r²SCAN": 1.03}}, "moving_its_O_to_the_nearer_interface_eV": {"HSE06": 3.82, "LAK": 4.0, "r²SCAN": 3.91}, "electron_barrier_of_the_clean_interface_eV": {"HSE06": 2.16, "LAK": 2.04, "r²SCAN": 1.93}, "agreement_of_the_functionals": {"formation_energy": "the same sign in all, with a spread of 0.16 eV, or 3% of its mean size"}, "relaxed_structure": {"HSE06": {"bonds_angstrom": {"Hf181": {"O173": 2.04, "O169": 2.1, "O185": 2.11, "O165": 2.12, "O195": 2.13, "O191": 2.17}, "Hf205": {"O221": 2.02, "O220": 2.08, "O193": 2.11, "O209": 2.11, "O215": 2.18, "O190": 2.24}, "Hf201": {"O186": 2.03, "O209": 2.04, "O214": 2.07, "O191": 2.11, "O196": 2.23, "O217": 2.23}}, "distances_across_the_vacancy_angstrom": {"Hf205–Hf201": {"now": 3.46, "clean": 3.33}, "Hf181–Hf201": {"now": 3.57, "clean": 3.41}, "Hf181–Hf205": {"now": 4.09, "clean": 3.9}}, "largest_move_of_a_host_atom_angstrom": {"within 5 Å": 0.18, "beyond": 0.05}, "near_atoms_angstrom": {"Hf181": [-0.99, 1.14, -1.51], "Hf205": [-0.07, -1.8, 1.18], "Hf201": [1.77, 1.09, 0.76], "O191": [0.47, 2.28, -0.39], "O209": [1.58, -0.65, 1.8], "O185": [-2.52, -0.03, -0.64], "O186": [2.61, 0.01, -0.73], "O221": [-1.03, -0.63, 2.52], "O173": [-1.02, -0.59, -2.6], "O190": [1.3, -2.58, -0.4], "O193": [-1.32, -2.6, -0.32], "O217": [0.34, 1.94, 2.26], "O195": [-2.17, 2.47, -0.35], "O169": [0.33, 1.98, -2.91], "Hf178": [2.57, -1.71, -1.89], "Hf207": [-0.89, 3.33, 1.16], "O161": [1.57, -0.62, -3.26], "O220": [1.14, -3.11, 2.25], "O196": [3.14, 2.46, -0.33], "O215": [-1.5, -3.11, 2.2], "O214": [2.99, 1.95, 2.19], "O165": [-2.3, 1.96, -2.96]}}, "r²SCAN": {"bonds_angstrom": {"Hf181": {"O173": 2.05, "O169": 2.09, "O185": 2.12, "O165": 2.12, "O195": 2.13, "O191": 2.17}, "Hf205": {"O221": 2.02, "O220": 2.08, "O193": 2.11, "O209": 2.11, "O215": 2.19, "O190": 2.23}, "Hf201": {"O186": 2.03, "O209": 2.04, "O214": 2.06, "O191": 2.1, "O196": 2.23, "O217": 2.23}}, "distances_across_the_vacancy_angstrom": {"Hf205–Hf201": {"now": 3.46, "clean": 3.33}, "Hf181–Hf201": {"now": 3.56, "clean": 3.41}, "Hf181–Hf205": {"now": 4.07, "clean": 3.9}}, "largest_move_of_a_host_atom_angstrom": {"within 5 Å": 0.18, "beyond": 0.05}}}, "other_minima_without_the_electronic_search": {"HSE06": [{"eV_higher": 0.16}], "r²SCAN": [{"eV_higher": 0.05}]}, "electrons": {"HSE06": {"oxide_edges_nearest_the_defect_in_the_clean_stack_eV": {"valence": -3.52, "conduction": 2.16}, "those_edges_as_the_layer_of_defects_shifts_them_eV": {"valence": -3.9, "conduction": 1.78}, "peaks_that_it_adds_in_that_gap": [{"eV": -0.96, "state": "filled", "states_on_the_near_atoms": 0.9, "mostly_on": ["Hf205", "Hf181", "Hf201"]}, {"eV": 1.16, "state": "empty", "states_on_the_near_atoms": 0.9, "mostly_on": ["Hf205", "Hf181", "Hf201"]}], "bader_electrons_gained_by_the_electrode": 0.37, "bader_charges": {"Hf181": 2.6, "Hf205": 2.5, "Hf201": 2.54}, "their_changes_from_the_clean_stack": {"Hf181": -0.17, "Hf205": -0.27, "Hf201": -0.23}, "spin_on_the_near_atoms_muB": 0.89, "shift_of_the_oxide's_bands_eV_by_distance_from_that_interface": {"4 Å": -0.17, "7 Å": -0.32, "11 Å": -0.38, "15 Å": -0.27, "18 Å": -0.15}}, "LAK": {"oxide_edges_nearest_the_defect_in_the_clean_stack_eV": {"valence": -2.76, "conduction": 2.04}, "those_edges_as_the_layer_of_defects_shifts_them_eV": {"valence": -3.1, "conduction": 1.7}, "peaks_that_it_adds_in_that_gap": [{"eV": -0.72, "state": "filled", "states_on_the_near_atoms": 0.9, "mostly_on": ["Hf205", "Hf181", "Hf201"]}, {"eV": 0.94, "state": "empty", "states_on_the_near_atoms": 0.9, "mostly_on": ["Hf205", "Hf181", "Hf201"]}], "bader_electrons_gained_by_the_electrode": 0.37, "bader_charges": {"Hf181": 2.58, "Hf205": 2.5, "Hf201": 2.56}, "their_changes_from_the_clean_stack": {"Hf181": -0.2, "Hf205": -0.28, "Hf201": -0.21}, "spin_on_the_near_atoms_muB": 0.89, "shift_of_the_oxide's_bands_eV_by_distance_from_that_interface": {"4 Å": -0.14, "7 Å": -0.28, "11 Å": -0.34, "15 Å": -0.24, "18 Å": -0.13}}, "r²SCAN": {"oxide_edges_nearest_the_defect_in_the_clean_stack_eV": {"valence": -2.65, "conduction": 1.93}, "those_edges_as_the_layer_of_defects_shifts_them_eV": {"valence": -2.98, "conduction": 1.6}, "peaks_that_it_adds_in_that_gap": [{"eV": -0.54, "state": "filled", "states_on_the_near_atoms": 0.9, "mostly_on": ["Hf205", "Hf181", "Hf201"]}, {"eV": 1.01, "state": "empty", "states_on_the_near_atoms": 0.9, "mostly_on": ["Hf205", "Hf181", "Hf201"]}], "bader_electrons_gained_by_the_electrode": 0.34, "bader_charges": {"Hf181": 2.54, "Hf205": 2.46, "Hf201": 2.51}, "their_changes_from_the_clean_stack": {"Hf181": -0.19, "Hf205": -0.26, "Hf201": -0.22}, "spin_on_the_near_atoms_muB": 0.88, "shift_of_the_oxide's_bands_eV_by_distance_from_that_interface": {"4 Å": -0.14, "7 Å": -0.27, "11 Å": -0.33, "15 Å": -0.23, "18 Å": -0.12}}}, "run_times": ["search of the defect's forms with the learned potential PET-MAD, 5 runs (303 to 305 atoms): 111 to 719 s each on 16 vCPUs (AMD EPYC, Intel Xeon).", "relaxation with r²SCAN, 19 runs (303 to 305 atoms): 142 to 1,167 s each on 16 vCPUs (AMD EPYC, Intel Xeon).", "single point with r²SCAN, 12 runs (303 to 305 atoms): 286 to 1,906 s each on 32 vCPUs (AMD EPYC, Intel Xeon).", "relaxation with r²SCAN, 5 runs (303 atoms): 908 to 2,396 s each on 32 vCPUs (AMD EPYC, Intel Xeon).", "relaxations with a learned potential, and not DFT, 5 runs (303 to 305 atoms): 6 to 15 s each on one shared H100.", "single point with r²SCAN (303 atoms): 87 s on one H200.", "single point with HSE06, 8 runs (303 to 305 atoms): 243 to 1,421 s each on one H200.", "relaxation with HSE06, 6 runs (303 to 304 atoms): 57 to 197 s each on one H200.", "single point with LAK, 7 runs (303 to 305 atoms): 719 to 2,058 s each on 32 vCPUs (AMD EPYC).", "survey of an interstitial's places with the learned potential PET-MAD, 2 runs (305 atoms): 151 to 226 s each on 16 vCPUs (Intel Xeon).", "single point with PBEsol, 5 runs (303 to 305 atoms): 434 to 1,113 s each on 32 vCPUs (AMD EPYC, Intel Xeon)."]}